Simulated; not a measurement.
{"formula": "KRuF6", "space_group": "R-3m", "property": "band gap", "method": {"name": "HSE06, without phonons or spin–orbit coupling", "program": "dft", "known_error": "In our one test on a magnet of a 4d or 5d metal HSE06's gap was about 2 eV wider than the measured one, and in 44 magnetic insulators of 3d metals it missed by 0.7 eV on average."}, "notes": ["Whether the gap is direct is judged in the zone of the magnetic cell, which is twice as large as the crystal's primitive cell and folds its bands.", "Excitations within a partly filled d shell can absorb light far below this gap.", "The remaining notes are on the crystal's structure and ground state.", "r²SCAN can choose the wrong magnetic order, or give one to a crystal that really has none."], "caution": "The crystal's structure or ground state is in some doubt; see the notes after the results.", "structure": {"cell": {"a": 7.518, "c": 7.301}, "sites": [["K", "3a", 0, 0, 0], ["Ru", "3b", 0, 0, 0.5], ["F", "18h", 0.1156, 0.8844, 0.6515]], "relaxed_in": "r²SCAN", "starting_structure": "a calculated one from the Alexandria database"}, "values": {"band_gap_eV": 3.9, "gap_type": "direct", "least_direct_gap_eV": 3.9}, "ground_state": {"method": "r²SCAN", "program": "dft", "energy_above_hull_meV_per_atom": 0, "band_gap_eV": 2.27, "magnetic_order": "antiferromagnetic"}, "notes_on_the_results": {"notes": ["The remaining notes are on the crystal's structure and ground state.", "The crystal's relaxation began in space group C2/m with 8 atoms in the primitive cell, and ended within 0.03 Å of the higher symmetry of space group R-3m.", "The ground state leaves out spin–orbit coupling, which is strong on Ru, and can change or remove the moments, and with them the order and any gap."]}, "run_times": {"this_property": ["HSE06 single point with band energies (16 atoms, 36 k-points, bands at 4 k-points, spin-polarised): 61 s on 16 vCPUs (Intel Xeon)."]}}